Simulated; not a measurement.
{"property": "core-level binding energies and their shifts (XPS)", "surface": "fluorinated bixbyite Y₂O₃(111), with 3.1 bridging F per nm²", "species": "MoO2Cl2 (dichlorodioxomolybdenum), after a reaction on the surface. It is split into ClMoO2 (bonded to the surface's O and Y) and Cl (bonded to the surface's Y). Within the adsorbate 1 Mo–Cl bond opened.", "structure_from": "r²SCAN+rVV10 in our DFT code relaxed it, after a search with a learned potential. That search was for the whole adsorbate and met this product on the way, so other products may lie lower, and the barrier to it wasn't calculated. In that functional it lies at -2.94 eV from the clean slab and the free adsorbate.", "series": ["Core levels of the products of the adsorption of compounds of Mo on fluorinated bixbyite Y₂O₃(111), with 3.1 bridging F per nm², changing the ligands", "Core levels of the products of the adsorption of MoO2Cl2 on fluorinated crystalline oxides, changing the oxide", "Core levels of the products of the adsorption of MoO2Cl2 on bixbyite Y₂O₃(111), changing how the surface is ended"], "slab": "The slab was cut from the bulk crystal, with 3 trilayers, of which the lowest is held. Some of the top layer's O were each exchanged for two F, at places that were sought with the learned potential PET-MAD and ranked in r²SCAN+rVV10. Its back has the same ending, which is held too. Here its cell has 12 F, 68 O, 48 Y, Mo and 2 Cl in all, on 1.94 nm², which makes 0.52 of the added species per nm².", "definition": "A binding energy is the energy that takes one electron out of that atom's core shell, with the other electrons relaxed and the nuclei held, as in the main line of an X-ray photoelectron spectrum (XPS). It counts from the clean face's vacuum level, with the substrate's own lines held where they are on the clean face, as spectra are aligned in practice. A measured spectrum counts from the sample's Fermi level, and so lies several eV lower, so it's the distances between the lines here, the substrate's included, that compare with one. A shift is this line less the other, so that a positive one is a higher binding energy. Its initial-state part is the change in the depth of the shell's Kohn–Sham level without a hole, and its final-state part is the rest, which is negative where the hole is better screened. Satellites, multiplets and vibrations are left out.", "method": "Plane-wave PAW DFT in VASP 6.6.1, in r²SCAN, HSE06 and PBEsol, all on that one structure, with a cutoff of 450 eV, real-space projectors, Gaussian smearing of 0.05 eV, the Γ point, and the Coulomb kernel cut off across the vacuum. The PAW files are F, O, Y_sv, Mo_sv and Cl_GW. Each energy is the difference of two self-consistent total energies, with and without the hole (ΔSCF). The hole is spherical and has no spin, and the rest of the core is frozen. The runs have no spin. The electron leaves the slab. Our own classical correction turns the thin slab, with a hole in every cell, into a thick solid with one hole. It treats the hole as a charge in a layered dielectric (after Komsa and Pasquarello, Phys. Rev. Lett. 110, 095505, 2013), whose permittivity is the slab's own answer to a field in r²SCAN. With a hole the bands' fillings are held, with few or no empty bands, so VASP's warnings of too few bands and of their order are expected. The energy is minimised until a step gains under 3 meV, or for at most 16 steps (twice, if those still gain over 30), in PBEsol from the ground state's orbitals, and then in each other functional from the last one's. That aims at the state which grows out of the ground state, though where the hole pulls an empty level down, electrons can drift into it. Charges are Bader's, from critic2, and count the hole's own. They're only a rough guide to a shift, since a hole makes its atom's basin swell, and the border between two atoms of one element moves easily. So a species' gain of Bader electrons overstates what the hole draws from the slab, most of all where its atom is bonded to the surface. A bond here is a distance within about 0.4 Å of the sum of two covalent radii.", "scale": "", "known_errors": "Our lab check was on OH, water and small molecules on oxides, half of them on TiO₂. r²SCAN missed 14 measured shifts between two lines of one element in one sample by 0.30 eV on average, or 11% of their mean size (HSE06 by 0.31 eV and PBEsol by 0.29 eV), and by 1.1 at most, and had the right sign in 14 of the 14 of 0.2 eV or more. It missed 4 distances between lines of unlike elements by 0.34 eV on average, or 0.16% (HSE06 by 0.26 eV and PBEsol by 0.53 eV), and by 0.5 at most. That met our own marks. It had no case like this one, with such a species on this sort of substrate, so these values' errors may be larger. A transition metal's own line in a compound is less sure: r²SCAN missed 6 measured shifts of Ti, Cr, Fe and Co between gases by 0.45 eV on average, or 18% (HSE06 by 0.30 eV). The scale of Mo and Y is set in a metallic crystal, and carries over to other materials less well. On such scales r²SCAN's binding energies of gases were off from measurements by -0.1 to +0.1 eV for Sn, -1.2 to -0.3 eV for Ti, -1.1 to -0.3 eV for Cr, +0.3 to +0.4 eV for Fe and +0.2 to +0.9 eV for Co (at most 0.3%), and no other element was tested. A distance between such a line and another element's has that error too, and shifts between like compounds should be surer. On the molecules by which we chose the PAW files, r²SCAN's shifts differed on average from those of all-electron PySCF, whose whole core relaxes, by 0.17 eV for Mo (3%; 4 molecules; 0.04 eV in the final-state part alone), 0.09 eV for Cl (3%; 7 molecules; 0.03 eV in the final-state part alone), 0.03 eV for O (2%; 8 molecules; 0.05 eV in the final-state part alone) and 0.01 eV for Y (1%; 3 molecules; 0.03 eV in the final-state part alone). In tests on a few insulators and semiconductors, a line moved by 0.03 eV on average and 0.16 at most with the holes twice as far apart, at the same coverage (21 holes, in PBEsol); by 0.03 eV on average and 0.10 at most with a thicker slab (9 holes, in PBEsol); by 0.01 eV on average and 0.08 at most with a finer k-mesh (15 holes, in PBEsol); by 0.03 eV on average and 0.13 at most with a cutoff of 600 eV and exact projectors (9 holes, in r²SCAN). Between our thin slabs of one compound, the distance of the substrate's own lines from each other varies by up to about 0.4 eV (0.7 in SrTiO₃). No shift of a surface species from a free molecule was checked against measurements, and such a one also has the error of the face's vacuum level. The lines are for this coverage, and include the field of the species in the other cells. In three PBEsol tests outside metals, a quarter of the coverage moved a line by 0.14 to 0.37 eV, or 14 to 27% of the species' change to the vacuum level. A line also depends on its structure: bonds 0.02 Å shorter moved one molecule's Hf 4f by 0.22 eV.", "substrate": {"about": "Its own lines are of a hole on one atom near the clean slab's middle, which is only 4 Å under its outermost atoms, moved by their initial-state shifts to the mean of that element's atoms there.", "binding_energy_eV": {"Y 3d5/2": {"r²SCAN": 160.91, "HSE06": 161.03, "PBEsol": 160.84}, "O 1s": {"r²SCAN": 533.97, "HSE06": 533.92, "PBEsol": 534.22}}, "standard_deviation_of_those_atoms'_levels_in_r²SCAN_eV": {"Y": 0.19, "O": 0.12}, "electronic_permittivity_in_the_slab's_middle_in_r²SCAN": 3.8, "change_of_the_vacuum_level_from_the_clean_face's_in_r²SCAN_eV": 0.42}, "lines": [{"line": "Mo 3d5/2", "atom": "Mo1", "which_is": "Mo in ClMoO2, bonded to 2 O and Cl, and to O of the surface", "atoms_like_it_with_itself": 1, "bond_lengths_ang": {"O": [1.68, 1.72], "Cl": [2.25], "surface O": [1.82]}, "height_over_the_clean_face's_outermost_heavy_atom_ang": 1.5, "doubt": "Its energy was slow to settle, probably as electrons drifted into a level that the hole pulls down. So every functional's value may include some or all of that transfer, and a measured line may be split, or lie higher. The functionals differ by over 1 eV, which is far more than usual.", "binding_energy_eV": {"r²SCAN": 237.33, "HSE06": 238.26, "PBEsol": 236.93}, "shifts": [{"from": "free MoO2Cl2's Mo bonded to 2 O and 2 Cl", "eV": {"r²SCAN": -2.28, "HSE06": -2.01, "PBEsol": -2.21}, "initial-state_part_in_r²SCAN_eV": -0.65, "final-state_part_in_r²SCAN_eV": -1.63}], "in_r²SCAN": {"bader_charge_without_and_with_the_hole_e": [2.52, 2.19], "species'_gain_of_bader_electrons_with_the_hole": 0.64, "correction_for_the_hole's_images_already_included_eV": 1.78}}, {"line": "Cl 2p3/2", "atom": "Cl2", "which_is": "Cl, bonded to 3 Y of the surface", "atoms_like_it_with_itself": 1, "bond_lengths_ang": {"surface Y": [2.9, 2.94, 2.97]}, "height_over_the_clean_face's_outermost_heavy_atom_ang": 0.5, "binding_energy_eV": {"r²SCAN": 203.07, "HSE06": 203.05, "PBEsol": 203.12}, "shifts": [{"from": "free MoO2Cl2's Cl bonded to Mo", "eV": {"r²SCAN": -3.48, "HSE06": -3.54, "PBEsol": -3.45}, "initial-state_part_in_r²SCAN_eV": -2.44, "final-state_part_in_r²SCAN_eV": -1.04}], "in_r²SCAN": {"bader_charge_without_and_with_the_hole_e": [-0.81, -0.01], "species'_gain_of_bader_electrons_with_the_hole": 0.17, "correction_for_the_hole's_images_already_included_eV": 1.76}}, {"line": "O 1s", "atom": "O3", "which_is": "O in ClMoO2, bonded to Mo, and to Y of the surface", "atoms_like_it_with_itself": 1, "bond_lengths_ang": {"Mo": [1.72], "surface Y": [2.55]}, "height_over_the_clean_face's_outermost_heavy_atom_ang": 1.4, "doubt": "Its energy was slow to settle, probably as electrons drifted into a level that the hole pulls down. So every functional's value may include some or all of that transfer, and a measured line may be split, or lie higher. ", "binding_energy_eV": {"r²SCAN": 536.35, "HSE06": 536.46, "PBEsol": 536.41}, "shifts": [{"from": "the substrate's own line", "eV": {"r²SCAN": 2.37, "HSE06": 2.54, "PBEsol": 2.19}, "initial-state_part_in_r²SCAN_eV": 2.43, "final-state_part_in_r²SCAN_eV": -0.06}, {"from": "free MoO2Cl2's O bonded to Mo", "eV": {"r²SCAN": -2.05, "HSE06": -1.98, "PBEsol": -2.06}, "initial-state_part_in_r²SCAN_eV": -0.86, "final-state_part_in_r²SCAN_eV": -1.19}], "in_r²SCAN": {"bader_charge_without_and_with_the_hole_e": [-0.9, -0.58], "species'_gain_of_bader_electrons_with_the_hole": 0.35, "correction_for_the_hole's_images_already_included_eV": 1.88}}, {"line": "Cl 2p3/2", "atom": "Cl4", "which_is": "Cl in ClMoO2, bonded to Mo", "atoms_like_it_with_itself": 1, "bond_lengths_ang": {"Mo": [2.25]}, "height_over_the_clean_face's_outermost_heavy_atom_ang": 2.8, "binding_energy_eV": {"r²SCAN": 204.84, "HSE06": 204.96, "PBEsol": 204.81}, "shifts": [{"from": "free MoO2Cl2's Cl bonded to Mo", "eV": {"r²SCAN": -1.71, "HSE06": -1.63, "PBEsol": -1.76}, "initial-state_part_in_r²SCAN_eV": -0.68, "final-state_part_in_r²SCAN_eV": -1.03}], "in_r²SCAN": {"bader_charge_without_and_with_the_hole_e": [-0.49, 0.13], "species'_gain_of_bader_electrons_with_the_hole": 0.27, "correction_for_the_hole's_images_already_included_eV": 2.0}}, {"line": "O 1s", "atom": "O5", "which_is": "O in ClMoO2, bonded to Mo", "atoms_like_it_with_itself": 1, "bond_lengths_ang": {"Mo": [1.68]}, "height_over_the_clean_face's_outermost_heavy_atom_ang": 2.1, "doubt": "Its energy was slow to settle, probably as electrons drifted into a level that the hole pulls down. So every functional's value may include some or all of that transfer, and a measured line may be split, or lie higher. ", "binding_energy_eV": {"r²SCAN": 536.28, "HSE06": 536.43, "PBEsol": 536.33}, "shifts": [{"from": "the substrate's own line", "eV": {"r²SCAN": 2.31, "HSE06": 2.51, "PBEsol": 2.11}, "initial-state_part_in_r²SCAN_eV": 2.4, "final-state_part_in_r²SCAN_eV": -0.09}, {"from": "free MoO2Cl2's O bonded to Mo", "eV": {"r²SCAN": -2.11, "HSE06": -2.01, "PBEsol": -2.14}, "initial-state_part_in_r²SCAN_eV": -0.89, "final-state_part_in_r²SCAN_eV": -1.22}], "in_r²SCAN": {"bader_charge_without_and_with_the_hole_e": [-0.8, -0.52], "species'_gain_of_bader_electrons_with_the_hole": 0.37, "correction_for_the_hole's_images_already_included_eV": 1.89}}, {"line": "Y 3d5/2", "atom": "Y6", "which_is": "surface Y bonded to 5 O and F, and to Cl of the species", "atoms_like_it_with_itself": 2, "bond_lengths_ang": {"O": [2.24, 2.29, 2.29, 2.34, 2.38], "F": [2.7], "species Cl": [2.97]}, "height_over_the_clean_face's_outermost_heavy_atom_ang": -1.4, "binding_energy_eV": {"r²SCAN": 161.58, "HSE06": 161.7, "PBEsol": 161.45}, "shifts": [{"from": "the substrate's own line", "eV": {"r²SCAN": 0.67, "HSE06": 0.68, "PBEsol": 0.61}, "initial-state_part_in_r²SCAN_eV": 0.68, "final-state_part_in_r²SCAN_eV": -0.01}], "in_r²SCAN": {"bader_charge_without_and_with_the_hole_e": [2.23, 2.53], "range_of_the_like_atoms'_initial-state_shifts_from_this_one_eV": [0.0, 0.12], "correction_for_the_hole's_images_already_included_eV": 1.62}}, {"line": "O 1s", "atom": "O7", "which_is": "surface O bonded to 3 Y, and to Mo of the species", "atoms_like_it_with_itself": 1, "bond_lengths_ang": {"Y": [2.4, 2.54, 2.78], "species Mo": [1.82]}, "height_over_the_clean_face's_outermost_heavy_atom_ang": -0.2, "binding_energy_eV": {"r²SCAN": 536.53, "HSE06": 536.57, "PBEsol": 536.59}, "shifts": [{"from": "the substrate's own line", "eV": {"r²SCAN": 2.56, "HSE06": 2.65, "PBEsol": 2.37}, "initial-state_part_in_r²SCAN_eV": 2.55, "final-state_part_in_r²SCAN_eV": 0.01}], "in_r²SCAN": {"bader_charge_without_and_with_the_hole_e": [-1.2, -0.75], "correction_for_the_hole's_images_already_included_eV": 1.82}}, {"line": "Y 3d5/2", "atom": "Y8", "which_is": "surface Y bonded to 5 O, and to Cl of the species", "atoms_like_it_with_itself": 1, "bond_lengths_ang": {"O": [2.23, 2.26, 2.26, 2.29, 2.34], "species Cl": [2.94]}, "height_over_the_clean_face's_outermost_heavy_atom_ang": -1.4, "binding_energy_eV": {"r²SCAN": 161.38, "HSE06": 161.5, "PBEsol": 161.27}, "shifts": [{"from": "the substrate's own line", "eV": {"r²SCAN": 0.47, "HSE06": 0.47, "PBEsol": 0.44}, "initial-state_part_in_r²SCAN_eV": 0.47, "final-state_part_in_r²SCAN_eV": 0.0}], "in_r²SCAN": {"bader_charge_without_and_with_the_hole_e": [2.22, 2.52], "correction_for_the_hole's_images_already_included_eV": 1.62}}, {"line": "Y 3d5/2", "atom": "Y9", "which_is": "surface Y bonded to 5 O and F, and to O of the species", "atoms_like_it_with_itself": 1, "bond_lengths_ang": {"O": [2.16, 2.26, 2.27, 2.29, 2.78], "F": [2.33], "species O": [2.55]}, "height_over_the_clean_face's_outermost_heavy_atom_ang": -1.2, "binding_energy_eV": {"r²SCAN": 161.64, "HSE06": 161.78, "PBEsol": 161.51}, "shifts": [{"from": "the substrate's own line", "eV": {"r²SCAN": 0.73, "HSE06": 0.75, "PBEsol": 0.67}, "initial-state_part_in_r²SCAN_eV": 0.69, "final-state_part_in_r²SCAN_eV": 0.04}], "in_r²SCAN": {"bader_charge_without_and_with_the_hole_e": [2.22, 2.54], "correction_for_the_hole's_images_already_included_eV": 1.65}}], "agreement_of_the_functionals": {"shifts_whose_sign_they_agree_on": 11, "shifts_whose_sign_they_disagree_on": 0, "their_mean_span": "0.17 eV, or 9% of the shifts' mean size"}, "clean_face's_top_atoms'_binding_energies_in_r²SCAN_eV": ["Y bonded to 4 O and 2 F, 1.0 Å deep: 161.66", "O bonded to 3 Y, 0.5 Å deep: 533.51", "Y bonded to 5 O and F, 1.2 Å deep: 161.37", "Y bonded to 3 O and 3 F, 1.3 Å deep: 162.01", "Y bonded to 5 O, 1.1 Å deep: 160.96", "O bonded to 4 Y, 1.8 Å deep: 533.85"], "structure": {"about": "In Å, with z along the outward normal. The atoms with lines are numbered, and the rest of the species and the slab's nearest atoms follow.", "cell_ang": [[14.966, 0.0, 0.0], [-7.483, 12.961, 0.0], [0.0, 0.0, 22.0]], "atoms": ["Mo1 0.00 0.00 0.00", "Cl2 1.66 -3.83 -1.05", "O3 1.65 0.44 -0.14", "Cl4 -0.34 -1.78 1.34", "O5 -0.87 1.32 0.58", "Y6 3.79 -2.87 -2.87", "O7 -0.44 -0.37 -1.73", "Y8 1.45 -6.09 -2.92", "Y9 2.03 0.51 -2.66", "O 3.82 1.36 -3.54", "O 3.40 -5.08 -3.33", "O 5.69 -3.90 -2.29", "O 1.83 -1.66 -3.27", "O -0.24 -4.68 -3.38", "O -0.40 -7.23 -2.30", "O 1.60 2.71 -2.26", "O 1.47 -5.95 -5.21", "O 3.62 -2.92 -5.16", "O 1.42 0.62 -4.87", "F 3.84 -0.50 -1.59", "O 2.01 -8.27 -3.53", "O 5.47 -1.33 -3.58", "Y -2.31 0.47 -2.99", "Y -0.19 -2.60 -2.92", "O -2.24 -1.77 -3.52", "F 3.82 -7.33 -1.45", "O -1.92 2.42 -2.13", "Y 3.61 3.61 -2.57", "Y 3.37 1.74 -5.64", "Y -0.03 -9.26 -2.89", "Y 1.72 -8.10 -5.77", "Y 7.29 -2.61 -2.90", "Y 5.41 -1.67 -5.77"]}, "run_times": ["the ground state of a slab in VASP, in PBEsol and then r²SCAN and then HSE06, with its answer to a field (131 atoms): 5,430 s on 16 vCPUs (AMD EPYC).", "a core hole of a slab in VASP, in PBEsol and then r²SCAN and then HSE06, 9 runs (131 atoms): 2,916 to 5,920 s each on 16 vCPUs (AMD EPYC, Intel Xeon)."]}